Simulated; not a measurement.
{"formula": "BaBr2", "space_group": "P-62m", "property": "electronic permittivity and Born charges", "method": {"name": "HSE06 perturbation theory, with the ions held, on the structure from r²SCAN+rVV10", "program": "dft", "known_error": "In our tests of HSE06 on 19 crystals without moments, the electronic permittivity was typically 2% from the measured one, and at worst 35% too low."}, "notes": ["The indices and the reflectance, at normal incidence, hold well below the gap and above the vibrations, and the polarisability is by Clausius and Mossotti's relation. A single permittivity is a mean over directions, and the single index and the reflectance follow from the mean electronic permittivity. The principal indices are listed lowest first, and the birefringence is their spread.", "Tensors have x along a and y in the plane of a and b, and a Born tensor is that of the atom at its site's listed position, with a row for each direction of the field. An element's sites are numbered in the structure's order.", "The structure's stability wasn't tested in HSE06.", "The remaining notes are on the crystal's structure and ground state.", "The gap of a halide in r²SCAN+rVV10 is typically 25 to 35% too narrow, by our tests."], "values": {"electronic_permittivity": 3.47, "refractive_index": 1.86, "principal_refractive_indices": [1.846, 1.87, 1.87], "birefringence": 0.024, "reflectance_below_the_gap": 0.091, "electronic_polarisability_Å3_per_formula_unit": 10.8, "electronic_permittivity_tensor": [[3.5, 0, 0], [0, 3.5, 0], [0, 0, 3.41]], "born_charges_e": [{"site": "Ba1", "mean": 2.67, "tensor": [[2.55, 0, 0], [0, 2.55, 0], [0, 0, 2.92]]}, {"site": "Ba2", "mean": 2.7, "tensor": [[2.84, 0.03, 0], [-0.03, 2.84, 0], [0, 0, 2.43]]}, {"site": "Br1", "mean": -1.36, "tensor": [[-1.16, 0, 0], [0, -1.51, 0], [0, 0, -1.42]]}, {"site": "Br2", "mean": -1.33, "tensor": [[-1.53, 0, 0], [0, -1.29, 0], [0, 0, -1.17]]}]}, "measured": ["Measured on BaBr2 (Pnma): refractive index 1.75 (single value).", "Measured on BaBr2 (orthorhombic, Pnma): refractive index 1.75 (at 589 nm).", "Measured on BaBr2 (Pnma): refractive index 1.75 (at 589 nm, 298 K)."], "structure": {"cell": {"a": 8.482, "c": 4.826}, "sites": [["Ba", "1a", 0, 0, 0], ["Ba", "2d", "1/3", "2/3", 0.5], ["Br", "3f", 0.4093, 0, 0], ["Br", "3g", 0.7435, 0, 0.5]], "relaxed_in": "r²SCAN+rVV10", "starting_structure": "a calculated one from the Materials Cloud three-dimensional crystals database, as copied in the data set Massive Atomic Diversity"}, "ground_state": {"method": "r²SCAN+rVV10", "program": "dft", "energy_above_hull_meV_per_atom": 0, "magnetic_order": "none"}, "run_times": {"this_property": ["HSE06 single point (9 atoms, 12 k-points): 7 s on 16 vCPUs (AMD EPYC).", "HSE06 DFPT permittivity and Born charges with their ground state (9 atoms, 12 k-points, further k-points of its own for the field's response): 29 s on 16 vCPUs (AMD EPYC).", "Together these used 9.6 vCPU-minutes."]}}